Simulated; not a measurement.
{"formula": "Np2AsON", "space_group": "P3m1", "property": "relaxed structure and formation energy", "method": {"name": "r²SCAN", "program": "dft", "known_error": "On compounds of Pa to Cm in our tests, with or without rVV10, it missed over 50 measured formation enthalpies by 0.07 to 0.08 eV per atom and 147 volumes by 2.2% on average."}, "notes": ["A learned potential took the relaxation's first steps, and DFT finished it. No distortion of lower symmetry was looked for, except any that an order of spins or orbitals brings, so the crystal may be unstable against one.", "The values with spin–orbit coupling rest on a further run, with no atom moved and the spins started along c. All the others leave it out. With Pa to Cm we haven't tested the coupling's effect on the formation energy against measurement, and it can differ much between functionals and between programs.", "The hull is built from a list of measured and predicted phases of these elements, in the same method. Most of those were relaxed by a learned potential and then loosely by DFT, which in a few left the potential's cell as it was.", "In our tests the cohesive energies of Th to Cm missed by up to 1 eV per atom.", "A label such as Np1 counts that element's sites, in the structure's order.", "Our list of phases has no other structure of this formula, so none was compared.", "A partly filled 5f shell has several states in r²SCAN, and a calculation can end in one that is up to 0.1 eV per atom above the lowest, with another gap and another ranking of the magnetic orders. In our tests, r²SCAN's volumes for metals with moments on uranium, plutonium or americium ran from 6% too small to 15% too large.", "The moments on neptunium are the spins alone, without the orbital moment, which opposes the spin and is usually as large or larger. The real moments on neptunium, and their order, may be quite different, and in many such metals they vanish.", "Neptunium has no stable isotope, so this crystal is radioactive.", "r²SCAN can give a metal moments that are too large, or that the real one lacks, and can choose the wrong order."], "caution": "Some of these results are doubtful; see the notes after them.", "structure": {"cell": {"a": 3.87, "c": 6.771}, "sites": [["Np", "1a", 0, 0, 0], ["Np", "1b", "1/3", "2/3", 0.431], ["As", "1c", "2/3", "1/3", 0.7126], ["O", "1a", 0, 0, 0.3434], ["N", "1b", "1/3", "2/3", 0.0931]], "relaxed_in": "r²SCAN", "before_relaxation": {"source": "a guess, made by putting other elements into another crystal's structure, and relaxing or resizing it with learned potentials", "space_group": "P3m1", "cell": {"a": 3.884, "c": 6.778}, "sites": [["Np", "1a", 0, 0, 0], ["Np", "1b", "1/3", "2/3", 0.4299], ["As", "1c", "2/3", "1/3", 0.7134], ["O", "1a", 0, 0, 0.3449], ["N", "1b", "1/3", "2/3", 0.0961]]}}, "values": {"formation_energy_eV_per_atom": -2.131, "energy_above_hull_meV_per_atom": 0, "cohesive_energy_eV_per_atom": 5.97, "band_gap_eV": 0.0, "states_at_fermi_level_per_eV_per_atom": 0.17, "unenhanced_sommerfeld_coefficient_mJ_per_K2_per_mol_of_atoms": 0.41, "density_g_per_cm3": 10.95, "volume_Å3_per_atom": 17.56, "magnetic_order": "ferromagnetic", "kind_of_order_is_decided_in_this_method": true, "net_moment_μB_per_formula_unit": 6.0, "formation_energy_with_spin_orbit_eV_per_atom": -2.137, "band_gap_with_spin_orbit_eV": 0.0, "states_at_fermi_level_with_spin_orbit_per_eV_per_atom": 0.21, "dimensions_of_bonding": 3, "is_polar": true, "nearest_neighbours_Å": {"Np–N": 2.29, "Np–O": 2.31, "Np–As": 2.94}, "neighbours": {"Np1": "3 N at 2.32 Å, 1 O at 2.33 Å and 3 As at 2.96 Å", "Np2": "1 N at 2.29 Å, 3 O at 2.31 Å and 3 As at 2.94 Å", "As": "6 Np (3 at 2.94 and 3 at 2.96 Å)", "O": "4 Np (3 at 2.31 and 1 at 2.33 Å)", "N": "4 Np (1 at 2.29 and 3 at 2.32 Å)"}, "shortest_distances_of_other_pairs_Å": {"Np–Np": 3.68}, "lowest_mixture_of_other_formulas": [{"formula": "Np2AsN2", "space_group": "P-3m1", "share_of_atoms": 0.5, "formation_energy_eV_per_atom": -1.474, "structure_is_by_analogy": true}, {"formula": "NpO2", "space_group": "Fm-3m", "share_of_atoms": 0.3, "formation_energy_eV_per_atom": -3.689, "structure_is_from": "the Materials Project"}, {"formula": "NpAs", "space_group": "Fm-3m", "share_of_atoms": 0.2, "formation_energy_eV_per_atom": -1.378, "structure_is_from": "the Materials Project"}], "energy_above_that_mixture_meV_per_atom": -11}, "notes_on_the_results": {"notes": ["The states at the Fermi level are averaged over about 0.1 eV. Its bands overlap so little that this average may be what gives it most of them, so they and the Sommerfeld coefficient are only rough.", "Through its 3 As, 1 O and 3 N, Np1 shares edges with 12 Np, and corners with 3 Np. Through its 3 As, 3 O and 1 N, Np2 shares edges with 12 Np, and corners with 3 Np.", "The formation energy is relative to α-Np, black As (not its usual form), O₂ molecules and N₂ molecules.", "The relaxed crystal is itself among the listed phases, one built by analogy with a form of Th₂AsON.", "Any gap is under 0.05 eV, as the valence and conduction bands touch or nearly do. DFT can miss strong correlation in the 5f bands of neptunium, so the real states at the Fermi level may be quite different.", "With spin–orbit coupling it has no gap, as the valence and conduction bands, of both spins together, overlap by at least 0.06 eV. Without it there is none, as they overlap by at least 0.02 eV. The two overlaps come from different k-points, so a change in them needn't all be the coupling's.", "Its bands, in r²SCAN, touch or overlap only slightly, and that functional can close a real gap."]}, "run_times": {"relaxation_and_ground_state": ["The learned potential PET-OMat, first guess at the structure, which DFT may not use (5 atoms): 9 s on 4 vCPUs (AMD EPYC).", "r²SCAN single point, 9 runs: from 37 s (5 atoms, 144 k-points, spin-polarised) to 5.7 min (10 atoms, 225 k-points, spin-polarised, light settings) on 4 vCPUs (Intel Xeon), summing to 21 min.", "r²SCAN single point, 7 runs (spin-polarised): from 59 s (10 atoms, 288 k-points, light settings) to 6.9 min (20 atoms, 144 k-points, light settings) on 16 vCPUs, summing to 27 min.", "r²SCAN relaxation, 2 runs (spin-polarised): 63 s (10 atoms, 225 k-points, 6 steps) and 93 s (5 atoms, 576 k-points, 9 steps) on 16 vCPUs (Intel Xeon).", "r²SCAN relaxation (5 atoms, 243 k-points, spin-polarised, 8 steps): 5.9 min on 4 vCPUs (Intel Xeon).", "r²SCAN single point with band energies, 2 runs (5 atoms, 1,352 k-points, spin-polarised): 86 s (bands at 320 k-points) and 1.7 min (bands at 944 k-points) on 16 vCPUs (Intel Xeon).", "r²SCAN single point with band energies, 2 runs (5 atoms, 1,352 k-points, spin-polarised): 4.2 min (bands at 23 k-points) and 5.3 min (bands at 4 k-points) on 4 vCPUs (Intel Xeon).", "r²SCAN single point with density of states (5 atoms, 243 k-points, 1,944-point k-mesh for the density of states, spin-polarised): 1.7 min on 4 vCPUs (Intel Xeon).", "r²SCAN+SOC single point with density of states (5 atoms, 243 k-points, 1,944-point k-mesh for the density of states): 2.6 min on 16 vCPUs (Intel Xeon).", "r²SCAN+SOC single point with band energies (5 atoms, 243 k-points, bands at 16 k-points): 3.8 min on 4 vCPUs (Intel Xeon).", "Together these used 12 vCPU-hours."]}}